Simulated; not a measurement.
{"step": "CH3C(O)NC* → CH2C(O)NC* + H*", "face": "Ni(111)", "about": "Part of a network of reactions for the thermal atomic layer deposition of Ni on itself. The slab was cut from the crystal at rev-vdW-DF2's lattice (a = 3.497 Å), and is 6.1 Å thick, with its lowest 50% of atoms held. It's a magnet in rev-vdW-DF2, with up to 0.7 μB on an atom, and the learned potentials that proposed its structures take no spin. In rev-vdW-DF2's tests of this slab with Cl, CO and an adatom, a finer k-mesh than the energies' moved an energy of adsorption by up to 0.01 eV (0.8%), a wider cell (where the site was the same) by 0.007 eV (0.4%), and more held layers by 0.01 eV (0.6%), where the percentages are of those energies' mean size. r²SCAN+rVV10 makes the clean slab a stronger magnet than rev-vdW-DF2 does (0.81 μB an atom against 0.65), and can stand apart on it: counted from CH₄ and H₂, it puts a C atom 0.48 eV higher, against at most 0.13 on the pure metals without spin.", "method": "Plane-wave PAW DFT in our DFT code. rev-vdW-DF2 made the structures and vibrations, from starts that learned potentials proposed, and r²SCAN+rVV10, optB88-vdW and RPBE are single points on those structures. optB88-vdW is close kin to rev-vdW-DF2, so their agreement shows little, and RPBE has no dispersion, so it binds large fragments too weakly. A star marks what is adsorbed. Each fragment is alone in its cell on a clean face, where a film that grows is crowded and rough. Energies are electronic, with no zero-point energy unless they say so. The slab is Ni64, with its lowest 32 atoms held, in a cell of 0.85 nm² by 25 Å, with a dipole correction. Its k-mesh is 2×2 shifted for structures and 3×3 shifted for energies, which are extrapolated from a Gaussian smearing of 0.2 eV. Each energy had a search for lower electronic states. rev-vdW-DF2's also tested for a magnet, and the other methods have spin only where it found one. Wavenumbers are with the slab held still, so by the reduced mass the stretch of a bond to one of its atoms is too low, by up to about half where that atom is much the lighter. Reactants and products are each at their lowest found, and apart, from runs that aren't among those timed here. Atoms count as bonded within 1.22 times the sum of their covalent radii plus 0.1 Å, and hollows of different stacking aren't told apart.", "search": "The learned potential PET-MAD began 18 scans and 40 guesses with the bonds half made, and refined the lowest, which it also tried at 24 other places. Another learned potential climbed from 32 copies of the lowest tops. DFT tried 3 of the lowest paths, and a lower one may exist. Moves between sites and conformers are taken to be faster than the step. One calculator jumped between all these structures, which is the likely cause of any warning on its trajectory's energy.", "known_errors": ["Against 15 barriers of small molecules on Ru, Rh, Ir and NiAl, derived from measurements (three are those of functionals that match molecular beams, one of them RPBE), the mean absolute error was 0.41 eV (46% of the mean size) in rev-vdW-DF2, 0.50 (55%) in r²SCAN+rVV10, 0.35 (39%) in optB88-vdW and 0.16 (18%) in RPBE. On average rev-vdW-DF2 put the 7 from the gas 0.56 eV (77%) too low, the 5 splittings on the surface 0.29 eV (31%) too low and the 3 recombinations 0.28 eV (22%) too high. In rev-vdW-DF2, 29 differences between them of over 0.2 eV (0.87 on average) were 58% off, and 86% had the right sign. So rev-vdW-DF2 missed our pass mark (0.2 eV and 25%, with differences under 50% off and 85% right in sign). RPBE met it. Trends between faces are barely tested. No measured case had a halogen, a precursor or a large ligand, or was on Mo or a silicide.", "A random 162 steps were searched again on PET-MAD alone, about three times as hard and from another seed. In rev-vdW-DF2 its top was over 0.1 eV lower (about 14% of a typical barrier) in 24, and that much higher in 11. Only 10 of the lower ones were converged saddles that lead to the products, and those were at most 0.5 eV lower.", "As a test of the program alone, VASP made r²SCAN+rVV10 single points on the same structures for 1099 steps of smaller fragments without spin. Its barriers differed from our DFT code's by a mean 0.004 eV (0.6% of their mean size), and by at most 0.03."], "outcome": "The top is a saddle that was converged on DFT's forces, with a negative curvature along its mode. DFT relaxations from its two sides gave the structures before and after it. Those could stop at 0.05 eV/Å, so either may be a shelf and no true minimum.", "top_above_the_reactants_eV": {"rev-vdW-DF2": 1.35, "r²SCAN+rVV10": 1.29, "optB88-vdW": 1.48, "RPBE": 1.87, "range": "0.58 eV, 39% of their mean size (0.19 eV without RPBE)"}, "reaction_energy_eV": {"rev-vdW-DF2": 0.71, "r²SCAN+rVV10": 0.55, "optB88-vdW": 0.81, "RPBE": 1.25, "range": "0.70 eV, 84% of their mean size (0.26 eV without RPBE)", "signs": "agree"}, "rates": {"about": "By transition-state theory, at kT/h over the highest in free energy of the top and the two sides, with no tunnelling, diffusion or count of equivalent paths. Where two fragments meet, a constant is per site, and is to be multiplied by both coverages. The adsorbate's atoms vibrate harmonically on a rigid slab, with imaginary modes and those under 50 cm⁻¹ raised to that, which understates the entropy of what is loosely bound.", "°C": [200, 300, 400], "forward": {"rev-vdW-DF2_zero_point_change_to_the_top_eV": -0.19, "rev-vdW-DF2_prefactor_over_the_top_at_300_°C_per_s": "5.6e+11", "log10_rate_constant_per_s": {"rev-vdW-DF2": [-0.7, 1.5, 3.1], "r²SCAN+rVV10": [0.0, 2.1, 3.5], "optB88-vdW": [-2.0, 0.4, 2.1], "RPBE": [-6.3, -3.1, -0.8], "range": [6.3, 5.2, 4.3], "range_without_RPBE": [2.0, 1.7, 1.4]}}, "backward": {"rev-vdW-DF2_zero_point_change_to_the_top_eV": -0.04, "rev-vdW-DF2_prefactor_over_the_top_at_300_°C_per_s": "1.0e+13", "log10_rate_constant_per_s": {"rev-vdW-DF2": [6.5, 7.7, 8.5], "r²SCAN+rVV10": [5.5, 6.8, 7.8], "optB88-vdW": [6.2, 7.5, 8.3], "RPBE": [6.7, 7.9, 8.7], "range": [1.2, 1.1, 0.9], "range_without_RPBE": [1.0, 0.9, 0.7]}}}, "in_rev-vdW-DF2": {"apart": {"CH3C(O)NC*": "C to 3 Ni; O to 1 Ni", "CH2C(O)NC*": "C to 3 Ni; N to 1 Ni; C to 1 Ni (×2); O to 1 Ni", "H*": "H to 3 Ni"}, "along_the_path": {"before": {"eV_against_the_top_on_the_structures_mesh": -0.81, "parting_C4–H5_Å": 1.1, "bonded": "C to 3 Ni; N to 1 Ni; O to 1 Ni"}, "top": {"eV_against_the_top_on_the_structures_mesh": 0.0, "parting_C4–H5_Å": 1.47, "bonded": "C to 3 Ni; N to 1 Ni; C to 1 Ni (×2); H to 1 Ni; O to 1 Ni"}, "after": {"eV_against_the_top_on_the_structures_mesh": -0.27, "parting_C4–H5_Å": 2.21, "bonded": "C to 3 Ni; N to 1 Ni; C to 1 Ni; H to 3 Ni; O to 1 Ni"}}, "at_the_top": {"bonds_to_the_slab_Å": {"C1–Ni(s)": [1.85, 1.88, 1.94], "N2–Ni(s)": [2.08], "C3–Ni(s)": [2.21], "C4–Ni(s)": [2.18], "H5–Ni(s)": [1.61], "O8–Ni(s)": [1.96]}, "own_bonds_Å": {"C1–N2": 1.3, "N2–C3": 1.43, "C3–C4": 1.46, "C4–H6": 1.09, "C4–H7": 1.09, "C3–O8": 1.29}, "bader_charge_e": -0.91, "bader_charges_e": {"C1": 0.21, "N2": -1.09, "C3": 1.04, "C4": -0.1, "H5": -0.05, "H6": 0.07, "H7": 0.08, "O8": -1.07}, "work_function_eV": {"clean": 5.33, "with_it": 5.02}, "d_band_centre_of_the_bonded_atoms_when_clean_eV": -1.46, "moment_of_the_cell_μB": {"clean": 41.45, "with_it": 39.71}, "largest_move_of_a_slab_atom_Å": 0.18, "wavenumbers_cm-1": "843i 110 166 190 253 316 337 358 421 455 475 552 630 780 891 1020 1043 1153 1301 1376 1398 1492 3014 3102", "structure_Å": "C1 0.00 0.00 1.23; N2 0.11 1.07 1.97; C3 1.32 1.82 2.06; C4 2.57 1.13 2.33; H5 3.46 0.76 1.22; H6 2.48 0.12 2.74; H7 3.31 1.76 2.83; O8 1.24 3.11 2.04; Ni(s) 1.13 -0.83 0.03; Ni(s) -0.19 1.45 -0.05; Ni(s) -1.33 -0.78 0.15; Ni(s) 2.39 1.36 0.18; Ni(s) 1.13 3.57 0.14"}}, "run_times": ["a search for a fragment's poses with the learned potential PET-MAD (72 atoms): 823 s on 16 vCPUs (AMD EPYC).", "a search for a step's saddles with the learned potential PET-MAD (72 atoms): 1,142 s on 16 vCPUs (AMD EPYC).", "rev-vdW-DF2 search for a saddle and its ends in our DFT code, with the learned potential PET-MAD choosing the steps, 2 runs (72 atoms): 892 to 2,003 s each on 16 vCPUs (Intel Xeon).", "rev-vdW-DF2 relaxation of a slab in our DFT code (64 atoms): 78 s on 16 vCPUs (AMD EPYC).", "rev-vdW-DF2 single point on a slab in our DFT code, with a search for lower electronic states, 3 runs (64 to 72 atoms): 123 to 337 s each on 16 vCPUs (AMD EPYC, Intel Xeon).", "r²SCAN+rVV10 single point on a slab in our DFT code, with a search for lower electronic states, 2 runs (64 to 72 atoms): 547 to 859 s each on 16 vCPUs (AMD EPYC, Intel Xeon).", "optB88-vdW single point on a slab in our DFT code, with a search for lower electronic states, 2 runs (64 to 72 atoms): 463 to 468 s each on 16 vCPUs (Intel Xeon).", "RPBE single point on a slab in our DFT code, with a search for lower electronic states, 2 runs (64 to 72 atoms): 165 to 187 s each on 16 vCPUs (AMD EPYC, Intel Xeon).", "searches for saddles and their ends with a learned potential, and not DFT (72 atoms): 24 s on one shared H100.", "rev-vdW-DF2 force constants of an adsorbate by finite differences in our DFT code, 2 runs (72 atoms): 627 to 1,059 s each on 16 vCPUs (AMD EPYC, Intel Xeon)."]}